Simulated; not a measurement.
{"step": "Al(CH3)2Cl* → Al(CH3)Cl* + CH3*", "covered_by": "Al*, 24 in the cell, or 17.1 a nm²", "face": "Al₃Ti(110)", "about": "Part of a network of reactions for the thermal atomic layer deposition of Al3Ti on itself. The slab was cut from the crystal at rev-vdW-DF2's lattice (a = 3.833, c = 8.610 Å), and is 8.1 Å thick, with its lowest 57% of atoms held and Al outermost. In rev-vdW-DF2 it had the lowest surface energy of 23 endings of 9 low-index faces that aren't polar, each in its smallest cell, at chemical potentials midway between those of the film's equilibria with its two neighbouring solids. In rev-vdW-DF2's tests of this slab with Cl, CO and an adatom, a finer k-mesh than the energies' moved an energy of adsorption by up to 0.03 eV (1.9%), a wider cell (where the site was the same) by 0.007 eV (0.5%), and more held layers by 0.07 eV (4.5%), where the percentages are of those energies' mean size.", "method": "Plane-wave PAW DFT in our DFT code. rev-vdW-DF2 made the structures and vibrations, from starts that learned potentials proposed, and r²SCAN+rVV10, optB88-vdW and RPBE are single points on those structures. optB88-vdW is close kin to rev-vdW-DF2, so their agreement shows little. RPBE has no dispersion, so it binds large fragments too weakly, to the slab and to each other. A star marks what is adsorbed. Energies are electronic, with no zero-point energy unless they say so. PET-MAD ran with D3 dispersion. The slab is Al66Ti18, with its lowest 48 atoms held, in a cell of 1.40 nm² by 27.5 Å, with a dipole correction. Its k-mesh is 2×2 shifted for structures and 3×3 shifted for energies, which are extrapolated from a Gaussian smearing of 0.2 eV. Each energy had a search for lower electronic states. rev-vdW-DF2's also tested for a magnet, and the other methods have spin only where it found one. In a bond or a structure the slab's atoms are marked (s) and the layer's (l), and z is from the slab's highest atom under the layer alone. Atoms count as bonded within 1.22 times the sum of their covalent radii plus 0.1 Å, and hollows of different stacking aren't told apart. Wavenumbers are with the slab held still, so by the reduced mass the stretch of a bond to one of its atoms is too low, by up to about half where that atom is much the lighter. The layer is held still too, so the stretch of a heavy atom's bond to one of its light atoms can be several times too low. The layer serves as the surface. Its atoms stay near their places in the lowest arrangement found in which all touch the slab, and none of the slab's moves by over about 1.8 Å. Each energy is taken against that layer alone. Whatever the equation names is added to the whole layer. Whether such a layer would form, or last at a process's temperature, isn't tested here. Each reactant and product is at its lowest found, in a cell of its own with the whole layer.", "the_layer_alone_in_rev-vdW-DF2": {"copies_by_their_bonds": {"Al to 1 Al": 12, "Al to 5 Al": 6, "Al to 4 Al and 1 Ti": 6}, "contacts_of_bonding_length_between_copies": {"Al–Al": 72}}, "search": "The learned potential PET-MAD began 18 scans and 40 guesses with the bonds half made, and refined the lowest. DFT tried 3 of its lowest paths, and a lower one may exist. Moves between sites are taken to be faster than the step.", "known_errors": ["Against 15 barriers of small molecules on Ru, Rh, Ir and NiAl, derived from measurements (three are those of functionals that match molecular beams, one of them RPBE), the mean absolute error was 0.41 eV (46% of the mean size) in rev-vdW-DF2, 0.50 (55%) in r²SCAN+rVV10, 0.35 (39%) in optB88-vdW and 0.16 (18%) in RPBE. On average rev-vdW-DF2 put the 7 from the gas 0.56 eV (77%) too low, the 5 splittings on the surface 0.29 eV (31%) too low and the 3 recombinations 0.28 eV (22%) too high. In rev-vdW-DF2, 29 differences between them of over 0.2 eV (0.87 on average) were 58% off, and 86% had the right sign. So rev-vdW-DF2 missed our pass mark (0.2 eV and 25%, with differences under 50% off and 85% right in sign). RPBE met it. Trends between faces are barely tested. No measured case had a halogen, a precursor or a large ligand, or was on Mo or a silicide.", "In all 26 whole reactions that were checked against tabulated enthalpies (of metal halides, carbonyls and RuO₄), all four methods put the way from the gaseous precursor to the film too far uphill, by a mean 1.6 to 1.9 eV a molecule (47% to 57% of the mean size). Their spread doesn't show this error, and how it's shared among the steps is unknown.", "That check is of clean faces. Among spectators only two values were checked, water's binding among O on Ru and CO's barrier to burning among O on Rh (with 0.44 of a layer, against the measured 0.5), and the mean absolute error was 0.18 eV (20% of the mean size) in rev-vdW-DF2, 0.33 (37%) in r²SCAN+rVV10, 0.18 (21%) in optB88-vdW and 0.27 (30%) in RPBE. These are too few for a pass.", "A lower arrangement may exist. A fragment that is no step's reactant has seldom had such a start.", "Of 161 random states and tops on covered faces, a search twice as long from another seed found one lower by over 0.1 eV for 29 (18%), by 1.12 eV at most, and only a higher one for 25. It found one for 1 of the 2 that had none.", "In 14 random cases with no spin in the narrower cells, VASP's r²SCAN+rVV10 gave the saddles' heights over their two ends within 0.008 eV of this program's on average (1.0% of their mean size), and 0.04 eV at worst."], "outcome": "The top is a saddle that was converged on DFT's forces, with a negative curvature along its mode. DFT relaxations from its two sides gave the structures before and after it. Those could stop at 0.05 eV/Å, so either may be a shelf and no true minimum.", "top_above_the_reactants_eV": {"covered": {"rev-vdW-DF2": 0.33, "r²SCAN+rVV10": 0.21, "optB88-vdW": 0.46, "RPBE": 0.39, "range": "0.25 eV, 72% of their mean size (0.25 eV without RPBE)"}}, "top_above_the_free_molecule_eV": {"covered": {"rev-vdW-DF2": -0.59, "r²SCAN+rVV10": -0.69, "optB88-vdW": -0.58, "RPBE": 0.19, "range": "0.88 eV, 172% of their mean size (0.11 eV without RPBE)", "signs": "differ, but only by RPBE's"}}, "rates": {"about": "By transition-state theory, at kT/h over the highest in free energy of the top and the two sides, with no tunnelling, diffusion or count of equivalent paths. Where two fragments meet, a constant is per site, and is to be multiplied by both coverages. The adsorbate's atoms vibrate harmonically on a rigid slab, with imaginary modes and those under 50 cm⁻¹ raised to that, which understates the entropy of what is loosely bound. They leave out the layer's own vibrations and the entropy of its arrangements. The products apart have no energy here, so no rise to them is counted.", "°C": [200, 300, 400], "forward": {"rev-vdW-DF2_zero_point_change_to_the_top_eV": -0.02, "rev-vdW-DF2_prefactor_over_the_top_at_300_°C_per_s": "9.4e+11", "log10_rate_constant_per_s": {"rev-vdW-DF2": [8.6, 9.2, 9.6], "r²SCAN+rVV10": [9.9, 10.3, 10.6], "optB88-vdW": [7.2, 8.1, 8.7], "RPBE": [8.0, 8.7, 9.2], "range": [2.7, 2.2, 1.9], "range_without_RPBE": [2.7, 2.2, 1.9]}}, "from_the_gas": {"about": "Of an ideal gas that is trapped at every collision, and then either leaves or takes this step, on 15 sites a nm².", "collisions_per_site_and_s_at_10_Pa": [8400.0, 7600.0, 7000.0], "log10_chance_per_collision": {"rev-vdW-DF2": [-0.1, -0.3, -0.8], "r²SCAN+rVV10": [0.0, -0.1, -0.3], "optB88-vdW": [-0.1, -0.4, -0.9], "RPBE": [-7.5, -7.0, -6.6], "range": [7.5, 6.9, 6.3], "range_without_RPBE": [0.1, 0.3, 0.6]}}}, "in_rev-vdW-DF2": {"apart": {"Al(CH3)2Cl*": "Al to 2 Al; Cl to 1 Al", "CH3*": "C to 1 Al"}, "along_the_path": {"before": {"eV_against_the_top_on_the_structures_mesh": -0.04, "parting_Al1–C6_Å": 2.12, "bonded": "Al to 3 Al; C to 1 Al; Cl to 1 Al"}, "top": {"eV_against_the_top_on_the_structures_mesh": 0.0, "parting_Al1–C6_Å": 2.5, "bonded": "Al to 5 Al; C to 1 Al; Cl to 1 Al"}, "after": {"eV_against_the_top_on_the_structures_mesh": -0.23, "parting_Al1–C6_Å": 3.83, "bonded": "Al to 4 Al; C to 1 Al; Cl to 1 Al"}}, "at_the_top": {"bonds_to_the_slab_Å": {"Al1–Al(l)": [2.79, 2.79, 2.87, 3.08, 3.17], "C6–Al(l)": [2.08], "Cl10–Al(l)": [2.44]}, "own_bonds_Å": {"Al1–C2": 1.98, "Al1–C6": 2.5, "Al1–Cl10": 2.34}, "bader_charge_e": -0.98, "bader_charges_e": {"Al1": 1.38, "C2": -0.7, "C6": -0.81, "Cl10": -0.88}, "work_function_eV": {"the_layer_alone": 4.32, "with_it": 4.3}, "wavenumbers_cm-1": "92i 47 61 74 93 110 141 162 172 208 218 295 395 555 598 624 643 655 1166 1194 1374 1387 1393 1399 2891 2927 2933 3006 3008 3016", "structure_Å": "Al1 0.00 0.00 4.46; C2 1.36 -0.09 5.89; H3 2.28 0.44 5.59; H4 0.98 0.37 6.81; H5 1.65 -1.13 6.11; C6 -1.57 -1.82 5.15; H7 -0.81 -1.52 5.90; H8 -2.54 -1.45 5.50; H9 -1.57 -2.92 5.23; Cl10 -1.63 1.48 5.27; Al(l) -1.61 2.30 2.98; Al(l) 1.15 2.34 2.81; Al(l) -0.21 0.20 1.68; Al(l) -1.57 -1.84 3.07; Al(l) 1.24 -1.94 2.74"}}, "notes": ["On the clean face's lowest proposed path DFT found no saddle, as it only falls towards the products, so there is no top to compare."], "doubts": ["Some of these results are doubtful; see the notes after them."], "notes_on_the_results": {"doubts": ["In rev-vdW-DF2 3 of 4 starts of Al(CH3)2Cl* on the clean face didn't stay as they were. The lowest of those became Al(CH3)Cl* + CH3*, 0.35 eV below the given state, which may be short-lived."]}, "run_times": ["a search for a fragment's layers with the learned potential PET-MAD (114 atoms): 1,811 s on 16 vCPUs (AMD EPYC).", "anneals by molecular dynamics, and relaxations with a learned potential, and not DFT (108 atoms): 63 s on one shared H100.", "relaxations with a learned potential, and not DFT (108 atoms): 2 s on one shared H100.", "rev-vdW-DF2 relaxation of a slab in our DFT code, 4 runs (108 atoms): 74 to 128 s each on 16 vCPUs (AMD EPYC, Intel Xeon).", "rev-vdW-DF2 single point on a slab in our DFT code, with a search for lower electronic states, 4 runs (108 to 118 atoms): 50 to 534 s each on 16 vCPUs (AMD EPYC, Intel Xeon).", "a search for a fragment's poses with the learned potential PET-MAD (118 atoms): 1,012 s on 16 vCPUs (AMD EPYC).", "a search for a step's saddles with the learned potential PET-MAD (118 atoms): 1,145 s on 16 vCPUs (Intel Xeon).", "rev-vdW-DF2 search for a saddle and its ends in our DFT code, with the learned potential PET-MAD choosing the steps (118 atoms): 851 s on 16 vCPUs (AMD EPYC).", "r²SCAN+rVV10 single point on a slab in our DFT code, with a search for lower electronic states, 2 runs (108 to 118 atoms): 112 to 224 s each on 16 vCPUs (AMD EPYC, Intel Xeon).", "optB88-vdW single point on a slab in our DFT code, with a search for lower electronic states, 2 runs (108 to 118 atoms): 67 to 205 s each on 16 vCPUs (Intel Xeon).", "RPBE single point on a slab in our DFT code, with a search for lower electronic states, 2 runs (108 to 118 atoms): 28 to 61 s each on 16 vCPUs (AMD EPYC, Intel Xeon).", "rev-vdW-DF2 force constants of an adsorbate by finite differences in our DFT code, 2 runs (118 atoms): 480 to 663 s each on 16 vCPUs (AMD EPYC, Intel Xeon)."]}